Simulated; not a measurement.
{"formula": "Ni6AlSi", "space_group": "P4/mmm", "property": "magnetocrystalline anisotropy and orbital moments", "method": {"name": "r²SCAN with spin–orbit coupling, in the projected form, by second variation, summed by tetrahedra, without the spins' canting", "program": "dft", "known_error": "On 20 ferromagnetic metals in our tests, given their measured structures and orders, it had the measured easy direction for 16 and the anisotropy constant within a factor of two for 10, but another order can reverse its sign. r²SCAN has no unique form for spins that can tilt. On 60 random magnets with small cells, in the DFT code but with smearing, older PAW data and coarser k-meshes, the spin–orbit part in its multicollinear form, which we trust less, differed from the projected form's by a median of 21%, and had the other sign for 6."}, "notes": ["The anisotropy is for 0 K, and includes the dipolar energy. We haven't tested the orbital moments against measurements.", "An element's sites are numbered as they come in the structure."], "caution": "Some of these results are doubtful; see the notes after them.", "structure": {"cell": {"a": 3.497, "c": 6.985}, "sites": [["Ni", "1a", 0, 0, 0], ["Ni", "1b", 0, 0, 0.5], ["Ni", "4i", 0, 0.5, 0.2569], ["Al", "1c", 0.5, 0.5, 0], ["Si", "1d", 0.5, 0.5, 0.5]], "relaxed_in": "r²SCAN", "starting_structure": "a calculated one from the Materials Project"}, "values": {"anisotropy_constant_MJ_per_m3": -0.021, "anisotropy_energy_meV_per_magnetic_atom": -0.0019, "easy_plane_at_right_angles_to": "c", "direction_is_clear_of_the_k_point_error": false, "spin_magnetisation_T": 0.17, "orbital_moments_μB": {"spins along c": {"Ni1": 0.01, "Ni2": 0.009, "Ni3": 0.017}, "spins along a": {"Ni1": 0.02, "Ni2": 0.015, "Ni3": 0.013}}}, "ground_state": {"method": "r²SCAN", "program": "dft", "energy_above_hull_meV_per_atom": 0, "magnetic_order": "ferromagnetic"}, "notes_on_the_results": {"notes": ["Spin–orbit coupling is added to the collinear state by second variation. In r²SCAN the spin moments within atomic spheres are Ni1 0.27, Ni2 0.25, Ni3 0.25 μB.", "The spins come out lying in the plane at right angles to c. Along c they cost 0.0019 meV per magnetic atom more, so K = −0.0213 MJ/m³, to within about 0.0394 from the k-points and how they are summed. K is too near its error, so which direction is easier isn't settled.", "In meV per magnetic atom, the energy along a less that along c is made of −0.0017 from spin–orbit coupling in second variation with smearing, −0.0002 from removing the smearing and +0.0000 from the dipolar fields between the atoms (without a sample's shape). Half the change in each element's spin–orbit energy is Ni −0.0017, Al +0.0000, Si +0.0000. That splits what two elements cause together equally between them, and would add up to the first part if second order were exact.", "Orbital moments are means over a site's atoms, projected on orthogonalised (Löwdin) atomic orbitals, in second variation, and positive where parallel to the atom's spin.", "The anisotropy field 2|K|/M would be 0.318 T, but no field, magnetic hardness or energy product is given as a value, since K's sign isn't settled.", "The dipolar part is summed over the spin density of the run without spin–orbit coupling. It leaves out each atom's field on itself, taking an atom to be all the points that lie nearest to it.", "In its projected form, r²SCAN sees the spin density only along the direction that is being tested, so a tilt of the spins away from that direction has no exchange field. Symmetry lets the spins cant when they lie along some of these directions. The projected form leaves out the energy of that canting, which can exceed the whole anisotropy, and reverse its sign.", "The finest k-mesh has 3,456 points. The directions' energies are summed on it by tetrahedra, which have no smearing but converge more slowly with the k-mesh. The density, the spin and orbital moments and the elements' shares have a Gaussian smearing of 0.1 eV. The PAW data and the cutoff, of 528 eV, are the defaults of the DFT code.", "The remaining notes are on the crystal's structure and ground state.", "DFT often gives a metal weak moments that the real one lacks, so this one's may not be real."]}, "run_times": {"this_property": ["r²SCAN single point (8 atoms, 432 k-points, spin-polarised): 22 s on 4 vCPUs (Intel Xeon).", "NumPy and SciPy, dipolar sum over the spin density: 6 s on 4 vCPUs (Intel Xeon).", "r²SCAN single point with force-theorem magnetic anisotropy, continued from the converged state (8 atoms, 432 k-points, 3,456-point k-mesh for the non-self-consistent bands, spin-polarised): 3.5 min on 4 vCPUs (Intel Xeon).", "Together these used 16 vCPU-minutes."]}}